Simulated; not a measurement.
{"formula": "Ca3InN3", "space_group": "Cmcm", "property": "surface energy and band edges", "of": {"face": "(0 1 0)", "termination": "In, with Ca2N3 at 0.51 Å beneath it as cut"}, "method": {"name": "r²SCAN on a slab, with HSE06 for the band edges that are marked so", "program": "dft", "known_error": "In our tests on ten faces, ionisation energies were on average 0.4 eV off in HSE06 and 0.8 in r²SCAN, and up to 1.1 and 1.7 too low (MgO), and seven faces' affinities 0.3 and 0.4 eV off on average, and up to 0.9 and 1.2; the surface energy is untested."}, "notes": ["The cut breaks 8.7 Ca–N (2.68 Å) and 4.4 In–N (2.19 Å) bonds per nm², for the two new faces together.", "The slab is bare and stoichiometric. A learned potential (PET-OMat) chose its cut and starting positions, from which r²SCAN relaxed it, with its middle held. A reconstruction may have been missed."], "caution": "The crystal's structure or ground state is in some doubt; see the notes after the results.", "structure": {"cell": {"a": 9.132, "b": 10.407, "c": 5.031}, "sites": [["Ca", "4c", 0, 0.1026, 0.25], ["Ca", "8g", 0.2464, 0.3791, 0.25], ["In", "4c", 0, 0.6707, 0.25], ["N", "4c", 0, 0.881, 0.25], ["N", "8g", 0.2227, 0.6233, 0.25]], "relaxed_in": "r²SCAN", "starting_structure": "a calculated one from the Open Quantum Materials Database", "slab": {"atoms": 42, "thickness_A": 15.6, "surface_cell": {"a": 5.03, "b": 9.13, "gamma": 90.0}}}, "values": {"surface_energy_J_per_m2": 0.73, "ionisation_energy_eV": 3.55, "electron_affinity_eV": 3.13, "ionisation_energy_hse06_eV": 3.92, "electron_affinity_hse06_eV": 2.97, "gap_at_face_eV": 0.42, "tensile_surface_stress_averaged_over_directions_N_per_m": 0.6, "outer_atoms_move_out_from_slab_middle_A": {"In": -0.34}}, "ground_state": {"method": "r²SCAN", "program": "dft", "energy_above_hull_meV_per_atom": 57, "magnetic_order": "none"}, "notes_on_the_results": {"notes": ["Another cut of this face gives 0.71 J/m².", "The remaining notes are on the crystal's structure and ground state.", "In r²SCAN, a gap as narrow as this crystal's is often half the real one, or less."]}, "run_times": {"this_property": ["The learned potential PET-OMat, first guess at the structure, which DFT may not use (14 atoms): 13 s on 4 vCPUs (AMD EPYC).", "The learned potential PET-OMat, screening and relaxations of candidate slabs, 3 runs (at most 128 atoms): from 46 s (1 face) to 5.6 min (12 faces) on 16 vCPUs (AMD EPYC), summing to 7.5 min.", "r²SCAN relaxation in a fixed cell, 8 runs (cell with vacuum): from 12 s (28 atoms, 15 k-points, 5 steps) to 66 s (70 atoms, 12 k-points, 4 steps) on 16 vCPUs, summing to 3.7 min.", "r²SCAN single point, 7 runs: from 11 s (14 atoms, 175 k-points) to 70 s (28 atoms, 24 k-points, cell with vacuum) on 4 vCPUs, summing to 4.3 min.", "r²SCAN single point, 8 runs (cell with vacuum): from 11 s (42 atoms, 9 k-points) to 54 s (70 atoms, 20 k-points) on 16 vCPUs, summing to 3.5 min.", "r²SCAN single point with band energies, 4 runs (cell with vacuum): from 38 s (42 atoms, 24 k-points, bands at 18 k-points) to 1.8 min (70 atoms, 20 k-points, bands at 20 k-points) on 16 vCPUs, summing to 3.8 min.", "r²SCAN single point with band energies, 2 runs (14 atoms, bands at 1 k-point): 15 s (64 k-points) and 17 s (90 k-points) on 4 vCPUs (Intel Xeon).", "HSE06 single point (14 atoms, 64 k-points): 18 s on 16 vCPUs (AMD EPYC).", "HSE06 single point, 4 runs (cell with vacuum): from 34 s (28 atoms, 8 k-points) to 59 s (42 atoms, 9 k-points) on 16 vCPUs (AMD EPYC), summing to 3.5 min.", "Together these used 6.3 vCPU-hours.", "These runs were for 4 cuts of its faces together."]}}